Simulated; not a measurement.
{"formula": "NaLi3CoTeO6", "space_group": "C2", "property": "band gap", "method": {"name": "HSE06, without phonons or spin–orbit coupling, but for the values that name the coupling", "program": "dft", "known_error": "In our tests on 44 magnetic insulators of 3d metals, HSE06 missed the measured gap, mostly an edge of absorption, by 0.7 eV on average, and was usually too wide."}, "notes": ["Whether the gap is direct is judged in the zone of the magnetic cell, which is twice as large as the crystal's primitive cell and folds its bands.", "Excitations within a partly filled d shell can absorb light far below this gap.", "That is with the moments along c, and is only an estimate, since a magnet's band edges may be other states in the two methods.", "The remaining notes are on the crystal's structure and ground state.", "r²SCAN+U can choose the wrong magnetic order, or give one to a crystal that really has none."], "caution": "The crystal's structure or ground state is in some doubt; see the notes after the results.", "structure": {"cell": {"a": 5.242, "b": 9.128, "c": 5.305, "beta": 110.19}, "sites": [["Na", "2a", 0, 0, 0], ["Li", "2a", 0, 0.3334, 0], ["Li", "2a", 0, 0.6819, 0], ["Li", "2b", 0, 0.8481, 0.5], ["Co", "2b", 0, 0.5187, 0.5], ["Te", "2b", 0, 0.1854, 0.5], ["O", "4c", 0.2202, 0.3352, 0.7312], ["O", "4c", 0.2325, 0.188, 0.2844], ["O", "4c", 0.2382, 0.035, 0.7178]], "relaxed_in": "r²SCAN+U (U = 2.3 eV on Co)", "starting_structure": "a calculated one from the Open Quantum Materials Database"}, "values": {"band_gap_eV": 3.86, "gap_type": "indirect", "least_direct_gap_eV": 3.9, "band_gap_with_spin_orbit_eV": 3.86, "sizes_of_the_largest_moments_within_atomic_spheres_μB": {"Co": 2.62}}, "ground_state": {"method": "r²SCAN+U", "program": "dft", "energy_above_hull_meV_per_atom": 7, "band_gap_eV": 2.76, "band_gap_with_spin_orbit_eV": 2.76, "magnetic_order": "antiferromagnetic", "kind_of_order_is_decided_in_this_method": false}, "notes_on_the_results": {"notes": ["Spin–orbit coupling doesn't change the gap in r²SCAN+U on this structure, and so is taken not to change HSE06's.", "The remaining notes are on the crystal's structure and ground state.", "The magnetic order is undecided, since the lowest states are too close to rank with confidence.", "The gap depends on the order: in r²SCAN+U and on the same k-points, another state, with a net moment of 3.0 μB per formula unit, has a gap that is 0.11 eV narrower."]}, "run_times": {"this_property": ["HSE06 single point with band energies (24 atoms, 36 k-points, bands at 5 k-points, spin-polarised): 70 s on 16 vCPUs (Intel Xeon)."]}}